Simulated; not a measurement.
{"formula": "Tl2CaUSe4", "space_group": "P2/m", "property": "refractive index and optical absorption", "method": {"name": "r²SCAN+rVV10 by independent particles, moved to HSE06's gap, without excitons, local fields, phonons or spin–orbit coupling", "program": "dft", "known_error": "In our test on PbTe, whose gap spin–orbit coupling nearly closes, this method falsely made it a solar cell of 28% efficiency."}, "notes": ["Spin–orbit coupling, which is left out, splits a partly filled f shell, and may change the gap and this spectrum markedly.", "The onsets share the error of HSE06's gap. We have no test on such magnets, and in our tests on four magnetic dioxides of actinides HSE06 missed the measured gap by 0.3 eV on average.", "Coordinates of k are in the reciprocal axes of the conventional cell.", "The remaining notes are on the crystal's structure and ground state.", "A partly filled 5f shell has several states in r²SCAN, and a calculation can end in one that is up to 0.1 eV per atom above the lowest, with another gap and another ranking of the magnetic orders.", "The ground state's moments on uranium are the spins alone, without the orbital moments that spin–orbit coupling brings. The real moments on uranium, and their order, may be quite different, or they may vanish.", "r²SCAN puts the filled 5f levels of uranium too high and the empty ones too low, so the real gap may be much wider than r²SCAN's.", "The ground state's two gaps alone don't show whether spin–orbit coupling has inverted the bands.", "With spin–orbit coupling a gap in r²SCAN+rVV10 is usually too narrow, unless the bands are inverted, so it needn't be nearer the real one than the gap without.", "r²SCAN+rVV10 can choose the wrong magnetic order, or give one to a crystal that really has none."], "caution": "Some of these results are doubtful; see the notes after them.", "structure": {"cell": {"a": 7.223, "b": 4.245, "c": 8.016, "beta": 107.58}, "sites": [["Tl", "1a", 0, 0, 0], ["Tl", "1e", 0.5, 0.5, 0], ["Ca", "1f", 0, 0.5, 0.5], ["U", "1g", 0.5, 0, 0.5], ["Se", "2m", 0.2505, 0, 0.7067], ["Se", "2n", 0.2728, 0.5, 0.292]], "relaxed_in": "r²SCAN+rVV10", "starting_structure": "a calculated one from the Alexandria database"}, "values": {"refractive_index_at_long_wavelengths": 2.54, "electronic_permittivity": 6.47, "refractive_index_at_589_nm": 2.74, "refractive_index_at_589_nm_by_polarisation": {"at 40° from a": 2.66, "along b": 2.78, "at 23° from c": 2.78}, "birefringence_at_long_wavelengths": 0.114, "birefringence_at_589_nm": 0.126, "abbe_number": null, "onset_of_direct_absorption_at_1_per_μm_eV": 2.39, "onset_above_band_gap_eV": 0.94, "onset_of_direct_absorption_at_10_per_μm_eV": 2.98, "direct_absorption_at_589_nm_per_μm": 0.0068, "efficiency_of_an_ideal_solar_cell_0.5_μm_thick_by_direct_absorption_percent": 8.4}, "ground_state": {"method": "r²SCAN+rVV10", "program": "dft", "energy_above_hull_meV_per_atom": 8, "magnetic_order": "ferromagnetic"}, "notes_on_the_results": {"notes": ["Spin–orbit coupling takes much of r²SCAN+rVV10's gap, so this spectrum, which lacks it, may be far from the real one.", "Every transition is moved up by 1.48 eV, which makes the least direct gap 2.08 eV, as in HSE06. The band gap in HSE06 is 1.45 eV, and without a phonon or the flip of a spin nothing is absorbed between the two.", "The transition across r²SCAN+rVV10's least direct gap, at the zone-boundary point k = (0.5, 0, −0.5), is forbidden or nearly so: its Kane energy 2|p|²/m is under 0.01 eV. The first transition at that point whose mean Kane energy is 1 eV or more lies 1.14 eV higher.", "Direct absorption that is under 1 per μm, but can still matter in a thick piece, begins at the least direct gap of 2.08 eV.", "Some polarisation reaches 1 per μm at 2.36 eV, and at 2.55 eV all of them do, a spread of 0.19 eV. The first polarisation lies at 4° from a and the last nearly perpendicular to the ab plane, 89° apart.", "Up to 9 eV, the mean ε₂, smoothed by 0.1 eV, has peaks of 2.3 at 3.1 eV and 13 at 6.1 eV.", "Light of 589 nm lies above the direct gap, so the index there is the real part of a complex one, which we haven't tested and which can change fast with the wavelength. The mean index rises by 0.1895 from 656 to 486 nm, for an Abbe number of 9.2, which doesn't count, since the crystal absorbs at or near those wavelengths.", "Sunlight (AM1.5G) offers 30.9 mA/cm² above the band gap of 1.45 eV, of which a film 500 nm thick on a mirror, with no reflection at its front, absorbs 8.2 by direct transitions. With only the radiative loss of a perfect absorber with that gap, a film's efficiency would be 8.4%. That is as uncertain as the absorption near the edge.", "The shift exceeds the gap that it corrects, so the strength of the absorption near the edge is uncertain. Where that absorption is strong, the index is uncertain too, even at long wavelengths. In a magnet one shift for all transitions is crude, and those within an ion's own shell, which colour many such crystals, are missing. With Tl and uranium, spin–orbit coupling could lower the edge by anything from almost nothing to about 1.2 eV, and no value from this spectrum is corrected for that. If p, d or f levels of Tl and uranium form a band edge, spin–orbit coupling mixes them, which can brighten a weak or forbidden transition, though not one that parity forbids, and can shrink the spread between polarisations. r²SCAN+rVV10 misplaces the f levels of uranium, so the transitions from or to them are unreliable."]}, "run_times": {"this_property": ["HSE06 single point with band energies, 2 runs (8 atoms, 45 k-points, bands at 8 k-points, spin-polarised): 4.7 to 9.7 min each on 16 vCPUs (AMD EPYC).", "PBEsol+U single point, 2 runs (8 atoms, 12 k-points, spin-polarised): 13 to 52 s each on 4 vCPUs (Intel Xeon).", "PBEsol+U search for the lowest filling of the orbitals (8 atoms, 12 k-points, spin-polarised, light settings): 2.9 min on 4 vCPUs (Intel Xeon).", "r²SCAN+rVV10 single point with independent-particle optics, 2 runs (8 atoms, 168 k-points, spin-polarised): 2.4 min (1 k-point for the optics, 31 empty bands) and 4.9 min (59 empty bands, k·p interpolation between the k-points) on 16 vCPUs (AMD EPYC).", "Together these used 6.0 vCPU-hours."]}}